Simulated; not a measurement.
{"formula": "Rb2ThTeO6", "space_group": "Fm-3m", "property": "refractive index and optical absorption", "method": {"name": "r²SCAN by independent particles, moved to HSE06's gap, without excitons, local fields, phonons or spin–orbit coupling", "program": "dft", "known_error": "In our tests on 54 crystals with direct gaps over 1.2 eV, it missed the refractive index measured below the gap by 3% on average, while Abbe numbers were about a quarter too high, and absorption near the edge was often only half the measured."}, "notes": ["If p, d or f levels of Te form a band edge, spin–orbit coupling mixes them, which can brighten a weak or forbidden transition, though not one that parity forbids.", "The remaining notes are on the crystal's structure and ground state.", "The gap in r²SCAN is typically 20 to 30% too narrow, by our tests."], "structure": {"cell": {"a": 8.504}, "sites": [["Rb", "8c", 0.25, 0.25, 0.25], ["Th", "4a", 0, 0, 0], ["Te", "4b", 0.5, 0.5, 0.5], ["O", "24e", 0.2713, 0, 0]], "relaxed_in": "r²SCAN", "starting_structure": "a calculated one from the Alexandria database"}, "values": {"refractive_index_at_long_wavelengths": 1.88, "electronic_permittivity": 3.53, "refractive_index_at_589_nm": 1.91, "abbe_number": 45, "onset_of_direct_absorption_at_1_per_μm_eV": 5.46, "onset_above_band_gap_eV": 0.64, "onset_of_direct_absorption_at_10_per_μm_eV": 5.67, "direct_absorption_at_589_nm_per_μm": 0, "efficiency_of_an_ideal_solar_cell_0.5_μm_thick_by_direct_absorption_percent": 0.0}, "ground_state": {"method": "r²SCAN", "program": "dft", "energy_above_hull_meV_per_atom": 0, "magnetic_order": "none"}, "notes_on_the_results": {"notes": ["Every transition is moved up by 1.08 eV, which makes the least direct gap 4.85 eV, as in HSE06. The band gap in HSE06 is 4.82 eV, and without phonons nothing is absorbed between the two.", "The transition across r²SCAN's least direct gap, at X, is forbidden or nearly so: its Kane energy 2|p|²/m is under 0.01 eV. The first transition at that point whose mean Kane energy is 1 eV or more lies 0.81 eV higher.", "Direct absorption that is under 1 per μm, but can still matter in a thick piece, begins at the least direct gap of 4.85 eV.", "Up to 12 eV, the mean ε₂, smoothed by 0.1 eV, has 5 peaks, of which the lowest in energy and the most prominent are 0.99 at 5.8 eV, 2.0 at 6.5 eV, 7.1 at 9.4 eV and 4.1 at 10.7 eV.", "The onsets share the error of HSE06's gap. In our tests on crystals other than halides to which it gave 4 to 6 eV, HSE06 missed 14 measured band gaps by 0.4 eV on average, nearly always too narrow, and 28 edges of absorption by as much, either way."]}, "run_times": {"this_property": ["HSE06 single point with band energies (10 atoms, 3×3×3 k-mesh, bands at 3 k-points): 8 s on 16 vCPUs (Intel Xeon).", "r²SCAN single point with independent-particle optics (10 atoms, 5×5×5 k-mesh, 86 bands, k·p interpolation between the k-points): 17 s on 4 vCPUs (AMD EPYC).", "r²SCAN single point with independent-particle optics (10 atoms, 5×5×5 k-mesh, 1 k-point for the optics, 31 empty bands): 5 s on 4 vCPUs (AMD EPYC).", "Together these used 3.6 vCPU-minutes."]}}